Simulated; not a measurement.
{"title": "GaCH₃(g) + H* → GaH(CH₃)*, at a surface Al atom on H-covered AlN(0001)", "sort": "insertion in a surface bond", "process": "epitaxy on AlN from the vapour, or its doping, pretreatment or contamination", "equation": "GaCH₃(g) + H* → GaH(CH₃)*", "surface": "H-covered AlN(0001): the face that ends in Al. Three top atoms in four bear H. The site is a surface Al atom. In the equation, * marks a group on the surface.", "molecules": ["monomethylgallium"], "series": [{"series": "insertion in a surface bond, as the crystal changes (reaction: GaCH₃(g) + H* → GaH(CH₃)*; face: (0001); cover of the other sites: H)", "what_changes": "the crystal", "here": "AlN, at a surface Al atom, with one top atom in four uncovered"}, {"series": "insertion in a surface bond, as the reaction changes (crystal: AlN; face: (0001); cover of the other sites: H; at a surface Al atom, with one top atom in four uncovered)", "what_changes": "the reaction", "here": "GaCH₃(g) + H* → GaH(CH₃)*"}, {"series": "insertion in a surface bond, as the face changes (reaction: GaCH₃(g) + H* → GaH(CH₃)*; crystal: AlN; cover of the other sites: H)", "what_changes": "the face", "here": "(0001), at a surface Al atom, with one top atom in four uncovered"}], "method": {"slab": "The slab has 8 atomic layers, and was built at the bulk's r²SCAN+rVV10 lattice constants. Its lowest two layers are held, as is the underside's ending of H on three dangling bonds in four and BF₃ on the fourth. The top's reconstruction and cover were chosen, and weren't tested against others. For this record DFT relaxed all but the 45 held atoms of the slab's 126 (Al₄₈B₃N₄₈H₁₈F₉), in a periodic cell of 10.75 by 10.75 Å at 120° (1.00 nm²) that is 27.5 Å high.", "dft": "Plane-wave PAW DFT in our DFT code, with a cutoff of 570 eV (around which the plane waves fade out), a 2×2 mesh of k-points shifted from Γ by 0.5 and 0.5 of a step, Gaussian smearing of 0.02 eV and a dipole correction. Each gas is one molecule in a box, at the same cutoff. Structures were converged on r²SCAN+rVV10's own forces, to 0.03 eV/Å unless a doubt says otherwise, by our optimiser, in which a learned potential only chooses the next point. Each energy is then a single point with a search for lower electronic states, magnetic ones included. The values in HSE06-D3(BJ), rev-vdW-DF2, RPBE and ωB97M-V are such single points on r²SCAN+rVV10's structures, and not those methods' own minima or saddles. RPBE has no dispersion term, so can put a state that dispersion binds, as it does a large adsorbed molecule, far too high.", "search": "Paths were searched with the potential PET-MAD (PET-MAD-S 1.6, learned from r²SCAN without spin), with D3(BJ) added. From 1 choice of reacting atoms it relaxed 130 poses with the bonds half made, tried to climb from 24 of them to saddles, and drove the bonds from 10 other starts, and found 21 paths, repeats included. 2 of the lowest paths were then tried in DFT. The record gives one that runs downhill from the gas if there is one, and otherwise the lowest, preferring those without side reactions. Each saddle has a negative curvature in DFT, and was followed down on both sides. A lower path, or another reaction altogether, may exist. Any barrier between the gas and the path's start wasn't searched for in DFT.", "zero_point_terms": "They are harmonic, from the vibrations of 10 atoms at and around the reacting bonds, with all the others held. Each is for r²SCAN+rVV10's own states, and needn't suit a method whose value is between others.", "warnings": "The optimiser's points go through the program's interface for dynamics, which can warn of a trajectory's energy whenever the search jumps to an unrelated structure. A real change of electronic state at a given structure shows against its single point, and is then listed as a doubt."}, "known_errors": ["This sort of step hasn't been checked against measurements. Where 17 of our saddles' energies from the gas were set against experiments, mostly for small molecules on silicon and metals, r²SCAN+rVV10 was off by 0.38 eV on average (70% of their mean size), and too low in 16. On the same structures the error was 0.30 eV (55%) in rev-vdW-DF2, 0.28 eV (51%) in RPBE.", "In 94 random steps of this kind, a second search with two to four times the tries found a path more than 0.1 eV lower, or one with no barrier, in 6, where barriers averaged 1.0 eV. Six slower ones hadn't ended, and neither search can find a mechanism that wasn't among its routes.", "On our structures, mostly of non-metals, VASP's single points repeated 133 of r²SCAN+rVV10's barriers to 0.008 eV on average (1% of their mean size), and 159 reaction energies to 0.012 eV (1%). A finer k-mesh moved such values by under 0.01 eV on average (under 1%), and by 0.17 eV at most.", "Energies are electronic ones, extrapolated to no smearing, with no zero-point, thermal or entropy terms and no spin–orbit coupling. They hold for this slab and coverage, and the slab's size wasn't varied for this case."], "doubts": ["Some of these results are doubtful; see the notes after them."], "reacting_bonds": {"site_and_mechanism": "the Ga atom enters the Al–H bond", "bonds_to_form": ["Ga127–Al6", "Ga127–H125"], "bonds_to_break": ["Al6–H125"]}, "outcome": "One saddle was found on the path.", "values": [{"quantity": "barrier", "definition": "The energy of the saddle less that of the path's start.", "eV": {"r²SCAN+rVV10": 1.43, "HSE06-D3(BJ)": 1.49, "rev-vdW-DF2": 1.41, "RPBE": 1.41, "ωB97M-V": 1.58}, "agreement": "The slab's 4 methods with dispersion span 0.17 eV, or 12% of r²SCAN+rVV10's value.", "zero_point_term_to_add_eV": {"r²SCAN+rVV10": -0.03}}, {"quantity": "saddle's energy from the gas", "definition": "The energy of the saddle less that of the reactants apart. It's negative where the saddle lies below the gas's level.", "eV": {"r²SCAN+rVV10": -1.5, "HSE06-D3(BJ)": -1.5, "rev-vdW-DF2": -1.12, "RPBE": -0.65, "ωB97M-V": -1.07}, "agreement": "The slab's 4 methods with dispersion agree on the sign, and span 0.43 eV, or 29% of r²SCAN+rVV10's value. RPBE, without dispersion, has the same sign as r²SCAN+rVV10.", "zero_point_term_to_add_eV": {"r²SCAN+rVV10": 0.08}}, {"quantity": "reverse barrier, with further reactions", "definition": "The energy of the saddle less that of the path's end. It isn't that of the equation as written, since other bonds have changed too (in the path's end, Al1–C128, H120–Ga127 and H126–Ga127 formed, and Ga127–C128 parted).", "eV": {"r²SCAN+rVV10": 1.37, "HSE06-D3(BJ)": 1.44, "rev-vdW-DF2": 1.31, "RPBE": 1.13, "ωB97M-V": 1.53}, "agreement": "The slab's 4 methods with dispersion span 0.22 eV, or 16% of r²SCAN+rVV10's value.", "zero_point_term_to_add_eV": {"r²SCAN+rVV10": -0.01}}, {"quantity": "adsorption energy", "definition": "The energy of the path's start less that of the reactants apart. It's negative where the gas binds, before it reacts. Only places near the reacting sites were searched.", "eV": {"r²SCAN+rVV10": -2.94, "HSE06-D3(BJ)": -2.99, "rev-vdW-DF2": -2.53, "RPBE": -2.06, "ωB97M-V": -2.64}, "agreement": "The slab's 4 methods with dispersion agree on the sign, and span 0.46 eV, or 16% of r²SCAN+rVV10's value. RPBE, without dispersion, has the same sign as r²SCAN+rVV10.", "zero_point_term_to_add_eV": {"r²SCAN+rVV10": 0.11}}, {"quantity": "reaction energy, with further reactions", "definition": "The energy of the path's end less that of the reactants apart. It's negative where the step releases energy. The product is the minimum in which this path ends, and may not be the lowest. It isn't that of the equation as written, since other bonds have changed too (in the path's end, Al1–C128, H120–Ga127 and H126–Ga127 formed, and Ga127–C128 parted).", "eV": {"r²SCAN+rVV10": -2.88, "HSE06-D3(BJ)": -2.94, "rev-vdW-DF2": -2.43, "RPBE": -1.78, "ωB97M-V": -2.6}, "agreement": "The slab's 4 methods with dispersion agree on the sign, and span 0.51 eV, or 18% of r²SCAN+rVV10's value. RPBE, without dispersion, has the same sign as r²SCAN+rVV10.", "zero_point_term_to_add_eV": {"r²SCAN+rVV10": 0.09}}], "rate_constants": {"about": "log₁₀ of rates in s⁻¹ over one saddle at one site, by harmonic transition-state theory. Each takes its method's energies, and r²SCAN+rVV10's quantum vibrations of the atoms that the zero-point terms cover, with those under 50 cm⁻¹ raised to that. The spread is that of the methods with dispersion. It isn't the whole error, since tunnelling, other paths, anharmonic motion and the other atoms' entropy are left out. None is given where a barrier is too low for the theory, or from a molecule that the method binds by under 3kT. They haven't been checked against measurements, and aren't rates of growth or etching.", "tables": [{"of": "From the gas over the saddle. It's for a free site and an ideal gas at 1 Torr, and holds while adsorbed molecules mostly desorb again. None is given where they would mostly fill the site.", "rates": [{"celsius": 1600, "log10_per_second": {"r²SCAN+rVV10": null, "HSE06-D3(BJ)": null, "rev-vdW-DF2": 4.4, "RPBE": 3.2, "ωB97M-V": 4.3}}]}, {"of": "From the path's start over the saddle. The molecule can desorb instead, so this doesn't rank gases by how readily they react.", "rates": [{"celsius": 1100, "log10_per_second": {"r²SCAN+rVV10": 7.6, "HSE06-D3(BJ)": 7.4, "rev-vdW-DF2": 7.7, "RPBE": 7.7, "ωB97M-V": 7.1}, "spread_in_decades": 0.6}, {"celsius": 1350, "log10_per_second": {"r²SCAN+rVV10": 8.4, "HSE06-D3(BJ)": 8.2, "rev-vdW-DF2": 8.5, "RPBE": 8.5, "ωB97M-V": 8.0}, "spread_in_decades": 0.5}, {"celsius": 1600, "log10_per_second": {"r²SCAN+rVV10": 9.0, "HSE06-D3(BJ)": 8.9, "rev-vdW-DF2": 9.1, "RPBE": 9.1, "ωB97M-V": 8.6}, "spread_in_decades": 0.5}]}]}, "notes": ["The first search's path had its top at -1.50 eV from the reactants apart in r²SCAN+rVV10, and a saddle at which none of the step's bonds was clearly changing. So the search was repeated from another seed. That gave a path whose saddles and end reach -1.50 eV, and whose last energy, with any further reactions, is -2.88 eV. It was less sound or not clearly better, so this record gives the first. The first's last energy is -2.88 eV."], "states": {"about": "All of these are r²SCAN+rVV10's, unless a key names another method. An atom's number is its place in the cell, and a bonded neighbour is any atom within about 1.3 times the sum of the covalent radii, which at a saddle can be a mere contact. Energies count from the surface before the step, with any arriving gas far away. An imaginary wavenumber is from DFT's curvature along a direction that the optimiser's model gave, so its size is a lower limit. Stiff vibrations are the harmonic ones above 1300 cm⁻¹, of the atoms around the reacting bonds alone. A slab's gap and edges are those of the whole thin slab at its k-points, surface states and underside included, so they aren't the material's own. Those points omit Γ, so they can overstate even the slab's gap, and serve only to compare states. Where a molecule has no bound empty level, its LUMO is a state of its box. The dipole is the whole cell's, and is positive where its positive end is on top.", "in_order": [{"state": "the surface before the step", "is": "a minimum", "lengths_Å": {"Al6–H125": 1.58}, "stiff_vibrations_per_cm": [1946], "bonded_neighbours_Å": {"Al6": "H125 1.58, N17 1.91, N16 1.93, N20 1.93", "H125": "Al6 1.58"}, "bader_charges_e": {"Al6": 2.44, "H125": -0.74}, "gap_eV": {"r²SCAN+rVV10": 4.08, "HSE06-D3(BJ)": 4.86}, "band_edges_from_the_vacuum_eV": {"r²SCAN+rVV10": {"highest_filled": -8.15, "lowest_empty": -4.07}, "HSE06-D3(BJ)": {"highest_filled": -8.65, "lowest_empty": -3.79}}, "dipole_e_Å": -0.35}, {"state": "the arriving gas", "is": "a molecule of GaCH₃", "stiff_vibrations_per_cm": [1422, 1423, 2992, 3069, 3071], "bonded_neighbours_Å": {"Ga127": "C128 2.02"}, "bader_charges_e": {"Ga127": 0.51}, "homo_lumo_gap_eV": {"r²SCAN+rVV10": 3.1, "HSE06-D3(BJ)": 3.63}}, {"state": "the path's start", "is": "a minimum", "energy_eV": -2.94, "lengths_Å": {"Ga127–Al6": 3.06, "Ga127–H125": 1.95, "Al6–H125": 1.66}, "stiff_vibrations_per_cm": [1446, 1448, 1626, 3044, 3128, 3140], "bonded_neighbours_Å": {"Al6": "H125 1.66, N16 1.88, N17 1.89, N20 1.91", "H125": "Al6 1.66, Ga127 1.95", "Ga127": "C128 1.94, H125 1.95, H126 1.96, Al1 2.50"}, "bader_charges_e": {"Al6": 2.46, "H125": -0.7, "Ga127": 0.35, "sum over the atoms from the gas": 0.01}, "gap_eV": {"r²SCAN+rVV10": 3.22, "HSE06-D3(BJ)": 3.85}, "dipole_e_Å": 0.12, "other_bonds_since_the_reactants": "Al1–Ga127 and H126–Ga127 formed"}, {"state": "the saddle", "is": "a saddle", "energy_eV": -1.5, "lengths_Å": {"Ga127–Al6": 2.66, "Ga127–H125": 1.56, "Al6–H125": 3.12}, "angles_deg": {"H125–Al6–Ga127": 30, "Al6–H125–Ga127": 58}, "imaginary_wavenumber_per_cm": 124, "stiff_vibrations_per_cm": [1437, 1453, 1910, 3040, 3128, 3135], "bonded_neighbours_Å": {"Al6": "N16 1.88, N17 1.89, N20 1.95, Ga127 2.66", "H125": "Ga127 1.56", "Ga127": "H125 1.56, H126 1.89, C128 1.99, Al6 2.66, Al1 2.72"}, "bader_charges_e": {"Al6": 2.34, "H125": -0.34, "Ga127": 0.06, "sum over the atoms from the gas": -0.26}, "gap_eV": {"r²SCAN+rVV10": 2.64, "HSE06-D3(BJ)": 3.18}, "dipole_e_Å": -0.07, "other_bonds_since_the_reactants": "Al1–Ga127 and H126–Ga127 formed"}, {"state": "the path's end", "is": "a minimum", "energy_eV": -2.88, "lengths_Å": {"Ga127–Al6": 2.51, "Ga127–H125": 1.54, "Al6–H125": 4.03}, "stiff_vibrations_per_cm": [1435, 1445, 1993, 3005, 3071, 3085], "bonded_neighbours_Å": {"Al6": "N16 1.89, N17 1.92, N20 1.92, Ga127 2.51", "H125": "Ga127 1.54", "Ga127": "H125 1.54, H126 1.85, H120 1.91, Al6 2.51"}, "bader_charges_e": {"Al6": 2.36, "H125": -0.33, "Ga127": 0.29, "sum over the atoms from the gas": -0.48}, "gap_eV": {"r²SCAN+rVV10": 3.5, "HSE06-D3(BJ)": 4.13}, "dipole_e_Å": -0.02, "other_bonds_since_the_reactants": "Al1–C128, H120–Ga127 and H126–Ga127 formed, and Ga127–C128 parted"}]}, "structures": {"about": "Positions in Å of the reacting groups and the atoms that hold them, with the vacuum along +z. The slab is periodic in its plane, so two bonded atoms may be printed a cell apart. The minima and saddles are r²SCAN+rVV10's.", "the path's start": "Al1 3.56 0.04 16.11; Al6 3.58 3.05 16.08; N16 4.50 1.56 15.41; N17 1.79 3.10 15.45; N20 4.47 4.63 15.49; H120 0.95 4.57 17.74; H125 3.47 2.85 17.72; H126 1.18 1.52 17.72; Ga127 2.98 1.06 18.32; C128 2.81 1.40 20.23; H129 2.14 2.24 20.41; H130 2.42 0.51 20.72; H131 3.79 1.64 20.64", "the saddle": "Al1 3.55 0.15 16.05; Al6 3.54 2.94 16.08; N16 4.56 1.56 15.32; N17 1.77 3.11 15.43; N20 4.44 4.59 15.55; H120 0.95 4.58 17.73; H125 2.81 2.87 19.12; H126 1.04 1.56 17.77; Ga127 2.87 1.57 18.27; C128 3.07 -0.05 19.40; H129 2.21 -0.09 20.06; H130 3.16 -1.01 18.88; H131 3.98 0.11 19.99", "the path's end": "Al1 3.59 0.00 16.22; Al6 3.54 3.09 16.11; N16 4.48 1.56 15.50; N17 1.78 3.11 15.35; N20 4.48 4.64 15.47; H120 1.08 4.40 17.70; H125 1.90 3.08 19.79; H126 1.04 1.90 17.69; Ga127 2.33 3.07 18.30; C128 3.57 -0.02 18.18; H129 2.63 0.31 18.62; H130 3.72 -1.04 18.56; H131 4.38 0.59 18.61"}, "notes_on_the_results": {"doubts": ["By the path's end, Al1–C128, H120–Ga127 and H126–Ga127 formed, and Ga127–C128 parted too. The equation doesn't show that, and the energies include it.", "At the saddle none of the step's own bonds is clearly forming or breaking: each is either well beyond a bond's length or little changed by the unstable mode, in which H125 moves most. So it's either a very loose saddle or that of another motion on the way, such as a group's turning. Values that rest on it are this path's, and a better path may lie lower."]}, "run_times": ["relaxations with the learned potential PET-MAD and D3(BJ) (126 atoms): 29 s on 8 vCPUs (Intel Xeon).", "search for the step's paths with the learned potential PET-MAD and D3(BJ), 2 runs (131 atoms): 4,069 to 4,740 s each on 16 vCPUs (AMD EPYC).", "r²SCAN+rVV10 relaxation in our DFT code, with the learned potential PET-MAD choosing the steps, 5 runs (126 to 131 atoms): 48 to 537 s each on 16 vCPUs (AMD EPYC, Intel Xeon).", "r²SCAN+rVV10 single point in our DFT code, with a search for lower electronic states, 11 runs (126 to 131 atoms): 72 to 273 s each on 16 vCPUs (AMD EPYC, AMD EPYC 9755, Intel Xeon).", "r²SCAN+rVV10 relaxation of a molecule in our DFT code, with the learned potential PET-MAD choosing the steps (5 atoms): 35 s on 8 vCPUs (AMD EPYC).", "r²SCAN+rVV10 single point of a molecule in our DFT code, with a search for lower electronic states (5 atoms): 47 s on 8 vCPUs (AMD EPYC).", "r²SCAN+rVV10 search for saddles and their ends in our DFT code, with the learned potential PET-MAD choosing the steps, 2 runs (131 atoms): 879 to 1,592 s each on 16 vCPUs (AMD EPYC, Intel Xeon).", "rev-vdW-DF2 single point of a molecule in our DFT code, with a search for lower electronic states (5 atoms): 20 s on 8 vCPUs (AMD EPYC).", "RPBE single point of a molecule in our DFT code, with a search for lower electronic states (5 atoms): 14 s on 8 vCPUs (AMD EPYC).", "HSE06-D3(BJ) single point of a molecule in our DFT code, with a search for lower electronic states (5 atoms): 26 s on 8 vCPUs (AMD EPYC).", "ωB97M-V single point of a molecule in our DFT code, with a search for lower electronic states (5 atoms): 63 s on 8 vCPUs (AMD EPYC).", "rev-vdW-DF2 single point in our DFT code, with a search for lower electronic states (126 atoms): 51 s on 16 vCPUs (AMD EPYC).", "RPBE single point in our DFT code, with a search for lower electronic states (126 atoms): 41 s on 16 vCPUs (AMD EPYC).", "HSE06-D3(BJ) single point in our DFT code, with a search for lower electronic states (126 atoms): 20 s on one H200.", "ωB97M-V single point in our DFT code, with a search for lower electronic states (126 atoms): 5,198 s on 16 vCPUs (Intel Xeon).", "rev-vdW-DF2 single points on 3 structures in our DFT code, with a search for lower electronic states, 2 runs (131 atoms): 212 to 744 s each on 16 vCPUs (AMD EPYC, Intel Xeon).", "RPBE single points on 3 structures in our DFT code, with a search for lower electronic states, 2 runs (131 atoms): 195 to 367 s each on 16 vCPUs (AMD EPYC, Intel Xeon).", "HSE06-D3(BJ) single points on 3 structures in our DFT code, with a search for lower electronic states, 2 runs (131 atoms): 1,569 to 3,077 s each on 16 vCPUs (AMD EPYC, AMD EPYC 9755).", "ωB97M-V single points on 3 structures in our DFT code, with a search for lower electronic states, 2 runs (131 atoms): 4,951 to 16,304 s each on 16 vCPUs (AMD EPYC, Intel Xeon).", "r²SCAN+rVV10 force constants by finite differences in our DFT code, 7 runs (126 to 131 atoms): 237 to 1,323 s each on 16 vCPUs (AMD EPYC, AMD EPYC 9755, Intel Xeon).", "r²SCAN+rVV10 force constants by finite differences in our DFT code (5 atoms): 143 s on 8 vCPUs (AMD EPYC)."]}